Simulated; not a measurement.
{"formula": "Ba6PI3Br2", "space_group": "C2/m", "property": "Bader charges", "method": {"name": "r²SCAN+rVV10, with Bader's analysis of the density", "program": "our DFT code", "known_error": "In our tests on over 100 crystals, our DFT code's and VASP's mean charges of an element differed by 0.01 e in the median, and by about 0.3 e at most, in perchlorates, where our DFT code's match a calculation with all the electrons."}, "notes": ["A Bader charge is not an oxidation state: in a salt it's usually smaller, and in an alloy it also counts how the atoms share the space.", "Our own script averages the atoms' charges, and gives any maximum of the density on a bond between two like atoms of a non-metal or metalloid to those atoms.", "Electrons between the atoms, as in an electride, count as an atom's unless the density has a maximum there.", "The values leave out spin–orbit coupling."], "structure": {"cell": {"a": 8.141, "b": 14.133, "c": 8.457, "beta": 108.78}, "sites": [["Ba", "4i", 0.2419, 0, 0.7768], ["Ba", "8j", 0.2308, 0.1588, 0.2168], ["P", "2a", 0, 0, 0], ["I", "2d", 0, 0.5, 0.5], ["I", "4h", 0, 0.1727, 0.5], ["Br", "4g", 0, 0.3343, 0]], "relaxed_in": "r²SCAN+rVV10", "starting_structure": "a calculated one from the Alexandria database"}, "values": {"mean_charges_e": {"Ba": 1.18, "P": -2.12, "I": -0.98, "Br": -1.02}, "mean_basin_volumes_Å3": {"Ba": 31.1, "P": 43.6, "I": 51.0, "Br": 38.6}}, "ground_state": {"method": "r²SCAN+rVV10", "program": "our DFT code", "energy_above_hull_meV_per_atom": 29, "magnetic_order": "none"}, "run_times": {"this_property": ["Our DFT code, r²SCAN+rVV10 single point with Bader charges (12 atoms, 192 k-points): 50 s on 16 vCPUs (Intel Xeon)."]}}